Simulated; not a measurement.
{"property": "hyperfine couplings of a paramagnetic defect, as ESR and ENDOR would see them", "host": "orthorhombic Si₂N₂O", "formula": "Si2N2O", "defect": "B on a site of Si", "symbol": "B_Si", "charge": 1, "spin_S": "1", "method": "Every coupling is calculated by DFT, and not measured, in the plane-wave PAW program VASP 6.6.1 (a patched build), with the tensors as in Szász, Hornos, Marsman and Gali (Phys. Rev. B 88, 075202). Each is under its method's name: the screened hybrid HSE06; DD-PBE0, an unscreened hybrid with a share of 1/ε∞ = 0.311 of exact exchange (with ε∞ from r²SCAN in our DFT code); the meta-GGA r²SCAN; or the GGA PBEsol. With less exact exchange a trapped carrier tends to spread further. The cell has 160 sites, on r²SCAN's lattice from our DFT code, with the Γ point alone, a cutoff of 400 eV and the PAW files B, N, O and Si_GW. The starting structure and the spin came from an earlier search over sites, shapes and spins, in r²SCAN and HSE06 in our DFT code. HSE06 relaxed it at that spin, aiming at forces under 0.05 eV/Å. Each method was then made self-consistent at that one structure and spin, from HSE06's orbitals. The contact term includes VASP's perturbative term for the core's polarisation at B, N and O, which VASP finds with a GGA's potential in every method. It leaves out the frozen core's polarisation at Si. No zero-field splitting is given, since this method can't give one for spins on heavier atoms or on separate anions. The calculation is scalar-relativistic, with no spin–orbit coupling, and so has no g shift and no orbital term. It has no vibrations either. Nuclear spins, moments and abundances are from EasySpin's table, after Stone (IAEA INDC(NDS)-0658 and 0650).", "lab_check": "For nuclei other than transition-metal guests' own, the method passed its check against 73 measured couplings of 45 centres: HSE06's median error in a coupling's size was 7%, with 65 within 30%. DD-PBE0's was 7%, r²SCAN's 10% and PBEsol's 19%. HSE06's median error in 16 measured quadrupole couplings' sizes was 8%, and 58 of 71 centres had the point group of their source's model. Signs weren't checked, and many of the measured values were read from abstracts or from others' tables. Another 8 measured centres have no finished calculation.", "known_error": "In tests in HSE06 on a few centres, the largest coupling of the atom with the most spin changed by up to 7% in a cell twice as large (5 centres, in SiC, AlN, Si₃N₄ and HfO₂), by up to 3% with a higher cutoff and finer grids (9 centres), and by under 1% when relaxed further (10). In the first two of those tests, weaker couplings changed by up to 11% and 6%. All of those were at the Γ point. For five more centres in smaller cells of InGaZnO₄, In₂O₃ and ZnO, three of them at a mean-value point, the higher cutoff and finer grids changed none by over 4%. In narrower gaps the spin reaches further, and the errors are larger: for Se⁺ in Si, in PBEsol, 512 sites on a mesh changed the nearest Si's coupling by about 20%, and a weaker one by over a factor of two. Each PAW file was tested on a few small radicals or free ions, against all-electron X2C in PySCF in the same functional, with the coupling's operator by our own code. Each isotope below has VASP's error in a for the worst test with s-like spin, and for the worst with pure p or d spin, whose a comes from polarisation alone, where there was such a test. Those errors are percentages of the all-electron HSE06 value, and a positive one lies on the side away from zero. With p or d spin, much of r²SCAN's and PBEsol's difference from HSE06 in a is this error in the core's treatment, so b and the atoms' spins compare the functionals more fairly. The field gradients weren't tested in that way. Quadrupole couplings of B, Zn, Ga, Ge and In may be somewhat off. Searching 61 defects again, with three times the random moves, found a lower state at 7 of their 183 stable charges (4%).", "definitions": "Couplings are for H = S·A·I, with the state's whole spin S, and include the sign of the isotope's magnetic moment. The isotropic part a is the contact term. The axial part b is half of the dipolar principal value of largest size, so an axial tensor has a + 2b along its axis and a − b across it. At g = 2, 28.0 MHz splits a line by 1 mT. Vzz is the electric field gradient's principal value of largest size, and η is |Vxx − Vyy|/|Vzz|. In the methods other than HSE06, b and Vzz are from the principal values whose axes lie nearest to HSE06's. An atom's spin is the net spin, in electrons, of all the space that is nearer to it than to any other atom, so a vacancy's is shared among its neighbours. The parts by angular momentum are those within its PAW sphere, which misses much of a diffuse orbital and can take in some of a neighbour's. Places are in Å from the defect's middle. They and the axes are in the Cartesian frame of the primitive cell below. A small v is a vacancy.", "structure_in_HSE06": {"in_words": "One B lies on a 4-fold site of Si, with 1 O at 1.42 Å and 3 N at 1.53 to 1.65 Å.", "atoms_as_element_x_y_z_spin": ["B 0.00 0.00 0.00 -0.02", "O 1.38 0.34 0.09 0.08", "N -0.43 -1.30 0.68 0.09", "N -0.43 -0.08 -1.57 0.81", "N -0.81 1.25 0.69 0.78"]}, "spin_on_all_atoms_by_element": {"HSE06": {"B": -0.02, "N": 1.86, "O": 0.17, "Si": -0.01}, "DD-PBE0": {"B": -0.02, "N": 1.88, "O": 0.15, "Si": -0.01}, "r²SCAN": {"B": -0.03, "N": 1.83, "O": 0.22, "Si": -0.02}, "PBEsol": {"B": -0.01, "N": 1.72, "O": 0.29, "Si": 0.01}}, "isotopes": {"¹¹B": {"I": "3/2", "γ/2π_MHz/T": 13.663, "Q_barn": 0.04059, "natural_abundance_percent": 80.1, "tests_on_radicals": {"with s-like spin": {"all_electron_a_in_HSE06_MHz": 375, "VASP's_error_percent": {"HSE06": 1, "r²SCAN": 2, "PBEsol": 4}}, "with pure p spin": {"all_electron_a_in_HSE06_MHz": -22.0, "VASP's_error_percent": {"HSE06": 99, "r²SCAN": -81, "PBEsol": 5}}, "VASP's_error_in_b_in_HSE06_percent": 2}}, "¹⁴N": {"I": "1", "γ/2π_MHz/T": 3.078, "Q_barn": 0.02044, "natural_abundance_percent": 99.632, "tests_on_radicals": {"with s-like spin": {"all_electron_a_in_HSE06_MHz": 127, "VASP's_error_percent": {"HSE06": 2, "r²SCAN": 13, "PBEsol": 5}}, "with pure p spin": {"all_electron_a_in_HSE06_MHz": 26.2, "VASP's_error_percent": {"HSE06": 6, "r²SCAN": 67, "PBEsol": 22}}, "VASP's_error_in_b_in_HSE06_percent": 3}}, "¹⁷O": {"I": "5/2", "γ/2π_MHz/T": -5.774, "Q_barn": -0.0256, "natural_abundance_percent": 0.038, "tests_on_radicals": {"with s-like spin": {"all_electron_a_in_HSE06_MHz": -275, "VASP's_error_percent": {"HSE06": 3, "r²SCAN": 15, "PBEsol": 6}}, "with pure p spin": {"all_electron_a_in_HSE06_MHz": -58.8, "VASP's_error_percent": {"HSE06": 5, "r²SCAN": 69, "PBEsol": 19}}, "VASP's_error_in_b_in_HSE06_percent": 2}}, "²⁹Si": {"I": "1/2", "γ/2π_MHz/T": -8.465, "natural_abundance_percent": 4.6832, "tests_on_radicals": {"with s-like spin": {"all_electron_a_in_HSE06_MHz": -416, "VASP's_error_percent": {"HSE06": 1, "r²SCAN": -5, "PBEsol": 2}}, "with pure p spin": {"all_electron_a_in_HSE06_MHz": -145, "VASP's_error_percent": {"HSE06": 3, "r²SCAN": -15, "PBEsol": 8}}, "VASP's_error_in_b_in_HSE06_percent": -1}}}, "about_the_shells": "No symmetry was imposed on the runs. The approximate point group has those of the crystal's operations that keep the nearby atoms within 0.07 Å (0.2 Å in a flexible network, if its bonds match), and the main spins and their couplings within 15%, in HSE06 or on a mesh if one was run. Spins and tensors are averaged over it, since the supercell and its k-point often have less symmetry than the defect. Where they split like nuclei by more than that, the group found is too low. A shell is the nuclei of one element that lie about as far from the defect's middle and whose principal values match within about 5% of the largest, by symmetry or by chance. Its values are their mean, and its place, neighbours and axis are those of one of them. Only the defect's own atoms, those with the most spin and the most strongly coupled are given, and none that lies nearly as close to the defect's image in the next cell. The values are for one frozen structure, whose spin can be gathered on fewer atoms than ESR finds. A real centre that hops or tunnels between like distortions shows their average, and one on another of the host's sites may differ.", "approximate_point_group": "C1", "shells": [{"nucleus": "¹¹B", "count": 1, "role": "the defect's own", "place_Å": "0.00 0.00 0.00", "from_the_nearest_atom_with_the_most_spin_Å": 1.63, "neighbours": "1 O at 1.42 Å and 3 N at 1.53 to 1.65 Å", "spin_on_each_atom": {"HSE06": -0.024, "DD-PBE0": -0.024, "r²SCAN": -0.028, "PBEsol": -0.014}, "spin_in_its_sphere_in_HSE06": {"s": -0.007, "p": -0.025}, "isotropic_a_MHz": {"HSE06": -15.7, "DD-PBE0": -16.6, "r²SCAN": -16.8, "PBEsol": -10.4}, "core's_part_of_a_in_HSE06_MHz": 1.8, "axial_b_MHz": {"HSE06": 0.88, "DD-PBE0": 0.96, "r²SCAN": 0.68, "PBEsol": 0.44}, "principal_values_in_HSE06_MHz": [-17.1, -16.1, -14.0], "axis_of_b_in_HSE06": "-0.06 0.43 0.90", "quadrupole_coupling_eQVzz/h_MHz": {"HSE06": -1.07, "DD-PBE0": -1.14, "r²SCAN": -0.95, "PBEsol": -0.69}, "η_in_HSE06": 0.68}, {"nucleus": "¹⁴N", "count": 1, "role": "the one with the most spin in HSE06", "place_Å": "-0.43 -0.08 -1.57", "neighbours": "1 B at 1.63 Å and 2 Si at 1.82 Å", "spin_on_each_atom": {"HSE06": 0.814, "DD-PBE0": 0.844, "r²SCAN": 0.741, "PBEsol": 0.566}, "spin_in_its_sphere_in_HSE06": {"s": 0.022, "p": 0.531}, "isotropic_a_MHz": {"HSE06": 16.2, "DD-PBE0": 17.4, "r²SCAN": 25.6, "PBEsol": 8.56}, "core's_part_of_a_in_HSE06_MHz": -19.5, "axial_b_MHz": {"HSE06": 19.3, "DD-PBE0": 19.9, "r²SCAN": 17.9, "PBEsol": 13.2}, "principal_values_in_HSE06_MHz": [54.9, -3.45, -2.79], "axis_of_b_in_HSE06": "0.87 0.45 -0.20", "quadrupole_coupling_eQVzz/h_MHz": {"HSE06": 3.91, "DD-PBE0": 4.15, "r²SCAN": 3.34, "PBEsol": 1.81}, "η_in_HSE06": 0.12}, {"nucleus": "¹⁴N", "count": 1, "place_Å": "-0.81 1.25 0.69", "from_the_nearest_atom_with_the_most_spin_Å": 2.66, "neighbours": "1 B at 1.65 Å and 2 Si at 1.80 to 1.82 Å", "spin_on_each_atom": {"HSE06": 0.777, "DD-PBE0": 0.819, "r²SCAN": 0.677, "PBEsol": 0.51}, "spin_in_its_sphere_in_HSE06": {"s": 0.02, "p": 0.507}, "isotropic_a_MHz": {"HSE06": 14.3, "DD-PBE0": 15.6, "r²SCAN": 22.0, "PBEsol": 6.7}, "core's_part_of_a_in_HSE06_MHz": -18.7, "axial_b_MHz": {"HSE06": 18.6, "DD-PBE0": 19.5, "r²SCAN": 16.5, "PBEsol": 11.9}, "principal_values_in_HSE06_MHz": [51.5, -4.43, -4.25], "axis_of_b_in_HSE06": "0.87 0.43 0.23", "quadrupole_coupling_eQVzz/h_MHz": {"HSE06": 3.75, "DD-PBE0": 4.09, "r²SCAN": 2.94, "PBEsol": 1.46}, "η_in_HSE06": 0.11}, {"nucleus": "¹⁷O", "count": 1, "place_Å": "1.38 0.35 0.09", "from_the_nearest_atom_with_the_most_spin_Å": 2.49, "neighbours": "1 B at 1.42 Å and 1 Si at 1.64 Å", "spin_on_each_atom": {"HSE06": 0.081, "DD-PBE0": 0.072, "r²SCAN": 0.097, "PBEsol": 0.112}, "spin_in_its_sphere_in_HSE06": {"s": 0.004, "p": 0.072}, "isotropic_a_MHz": {"HSE06": -12.9, "DD-PBE0": -14.4, "r²SCAN": -13.2, "PBEsol": -8.37}, "core's_part_of_a_in_HSE06_MHz": 5.86, "axial_b_MHz": {"HSE06": 3.68, "DD-PBE0": 3.35, "r²SCAN": 4.32, "PBEsol": 4.6}, "principal_values_in_HSE06_MHz": [-18.4, -14.7, -5.51], "axis_of_b_in_HSE06": "0.73 0.59 -0.34", "quadrupole_coupling_eQVzz/h_MHz": {"HSE06": -6.65, "DD-PBE0": -6.82, "r²SCAN": -6.11, "PBEsol": -5.7}, "η_in_HSE06": 0.16}, {"nucleus": "²⁹Si", "count": 2, "place_Å": "-1.29 2.84 -0.06", "from_the_nearest_atom_with_the_most_spin_Å": 3.4, "neighbours": "1 O at 1.61 Å and 3 N at 1.70 to 1.82 Å", "spin_on_each_atom": {"HSE06": -0.004, "DD-PBE0": -0.004, "r²SCAN": -0.007, "PBEsol": -0.002}, "spin_in_its_sphere_in_HSE06": {"s": -0.003, "p": -0.009, "d": 0.002}, "isotropic_a_MHz": {"HSE06": 13.4, "DD-PBE0": 14.1, "r²SCAN": 12.9, "PBEsol": 9.25}, "axial_b_MHz": {"HSE06": -0.26, "DD-PBE0": -0.27, "r²SCAN": -0.27, "PBEsol": -0.15}, "principal_values_in_HSE06_MHz": [13.9, 13.5, 12.9], "axis_of_b_in_HSE06": "-0.41 0.70 0.59"}, {"nucleus": "²⁹Si", "count": 1, "place_Å": "0.01 -1.61 -2.46", "from_the_nearest_atom_with_the_most_spin_Å": 1.82, "neighbours": "1 O at 1.60 Å and 3 N at 1.70 to 1.82 Å", "spin_on_each_atom": {"HSE06": -0.004, "DD-PBE0": -0.004, "r²SCAN": -0.007, "PBEsol": -0.001}, "spin_in_its_sphere_in_HSE06": {"s": -0.003, "p": -0.008, "d": 0.002}, "isotropic_a_MHz": {"HSE06": 13.5, "DD-PBE0": 14.0, "r²SCAN": 13.4, "PBEsol": 10.1}, "axial_b_MHz": {"HSE06": 0.22, "DD-PBE0": 0.21, "r²SCAN": 0.21, "PBEsol": 0.16}, "principal_values_in_HSE06_MHz": [13.9, 13.3, 13.2], "axis_of_b_in_HSE06": "0.83 0.56 0.02"}, {"nucleus": "²⁹Si", "count": 1, "place_Å": "-1.29 1.16 2.43", "from_the_nearest_atom_with_the_most_spin_Å": 4.28, "neighbours": "1 O at 1.61 Å and 3 N at 1.69 to 1.80 Å", "spin_on_each_atom": {"HSE06": -0.003, "DD-PBE0": -0.003, "r²SCAN": -0.005, "PBEsol": 0.0}, "spin_in_its_sphere_in_HSE06": {"s": -0.003, "p": -0.008, "d": 0.003}, "isotropic_a_MHz": {"HSE06": 12.2, "DD-PBE0": 13.1, "r²SCAN": 11.4, "PBEsol": 7.88}, "axial_b_MHz": {"HSE06": -0.1, "DD-PBE0": -0.11, "r²SCAN": -0.14, "PBEsol": -0.1}, "principal_values_in_HSE06_MHz": [12.4, 12.2, 12.0], "axis_of_b_in_HSE06": "-0.28 0.88 0.38"}, {"nucleus": "¹⁷O", "count": 1, "place_Å": "-2.88 0.83 -2.19", "from_the_nearest_atom_with_the_most_spin_Å": 2.68, "neighbours": "2 Si at 1.61 to 1.65 Å", "spin_on_each_atom": {"HSE06": 0.025, "DD-PBE0": 0.022, "r²SCAN": 0.029, "PBEsol": 0.034}, "spin_in_its_sphere_in_HSE06": {"s": 0.002, "p": 0.022}, "isotropic_a_MHz": {"HSE06": -6.15, "DD-PBE0": -6.44, "r²SCAN": -6.46, "PBEsol": -4.48}, "core's_part_of_a_in_HSE06_MHz": 1.72, "axial_b_MHz": {"HSE06": -2.23, "DD-PBE0": -2.06, "r²SCAN": -2.63, "PBEsol": -2.84}, "principal_values_in_HSE06_MHz": [-10.6, -4.08, -3.77], "axis_of_b_in_HSE06": "-0.54 0.69 -0.48", "quadrupole_coupling_eQVzz/h_MHz": {"HSE06": -5.34, "DD-PBE0": -5.41, "r²SCAN": -5.0, "PBEsol": -4.8}, "η_in_HSE06": 0.19}], "agreement_between_methods": {"about": "Each is against HSE06. The overlap is 1 − Σ|s − s′|/Σ(|s| + |s′|) over all atoms, and is 1 where their spins are the same. The counts and the mean are over the shells above that have a principal value of 5 MHz or more in HSE06, and the mean is of the changes' sizes, in the principal value whose axis lies nearest to that of HSE06's largest.", "DD-PBE0": {"overlap_of_the_atoms'_spins": 0.96, "shells_with_the_same_sign_of_a": "8 of 8", "same_strongest_shell": true, "mean_change_in_the_largest_principal_value_percent": 5}, "r²SCAN": {"overlap_of_the_atoms'_spins": 0.91, "shells_with_the_same_sign_of_a": "8 of 8", "same_strongest_shell": true, "mean_change_in_the_largest_principal_value_percent": 7}, "PBEsol": {"overlap_of_the_atoms'_spins": 0.75, "shells_with_the_same_sign_of_a": "8 of 8", "same_strongest_shell": true, "mean_change_in_the_largest_principal_value_percent": 28}}, "host_crystal": {"space_group": "Cmc2_1", "primitive_cell_Å": ["0.0000 0.0000 4.8559", "4.4423 2.7505 0.0000", "-4.4423 2.7505 0.0000"], "supercell_matrix": [[-2, 2, 1], [-2, -2, -1], [0, -2, 1]], "nearest_image_Å": 13.5}, "run_times": ["a rough start in PBEsol or PBEsol+U, an HSE06 relaxation, and the couplings in HSE06 and then in the three other methods, in VASP (160 atoms): 4,288 s on 16 vCPUs (AMD EPYC)."]}